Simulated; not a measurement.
{"formula": "Fr2NaDyBr6", "space_group": "Fm-3m", "property": "refractive index and optical absorption", "method": {"name": "r²SCAN+rVV10 by independent particles, moved to HSE06's gap, without excitons, local fields, phonons or spin–orbit coupling", "program": "our DFT code", "known_error": "We have no test with 4f electrons held in the core, and in our tests on 54 other crystals with direct gaps over 1.2 eV, it missed the refractive index measured below the gap by 3% on average."}, "notes": ["The 4f electrons of Dy are held in the core, so every transition from or to them is missing, and the real crystal can absorb light below these onsets.", "The onsets rest on HSE06's gap, which is too narrow in such halides, and leave out excitons, which lower a real edge and so take back part of that error. In our tests on five, that gap lay from 1.5 eV under the measured edge of absorption to 0.3 above it.", "The remaining notes are on the crystal's structure and ground state.", "Nearly all the compounds of Fr from which the hull is built are copies of like elements' compounds, so a missing competing phase is likelier than usual.", "Dy is calculated as trivalent, with its 4f electrons held in the core, so their moment and levels are left out. Its PAW file is pslibrary's, regenerated with an added f projector that was set by agreement with VASP.", "The gap in r²SCAN+rVV10 is usually too narrow, but the 4f levels that are left out, above all Pr's and Tb's, can really lie inside a wide gap, and make the real one narrower still.", "With spin–orbit coupling a gap in r²SCAN+rVV10 is usually too narrow, so it needn't be nearer the real one than the gap without.", "The ground state's values with spin–orbit coupling are our DFT code's without it, plus the changes that VASP finds in r²SCAN, since our DFT code can't add it with our PAW files that hold 4f electrons in the core."], "caution": "Some of these results are doubtful; see the notes after them.", "structure": {"cell": {"a": 11.25}, "sites": [["Fr", "8c", 0.25, 0.25, 0.25], ["Na", "4a", 0, 0, 0], ["Dy", "4b", 0.5, 0.5, 0.5], ["Br", "24e", 0.254, 0, 0]], "relaxed_in": "r²SCAN+rVV10", "starting_structure": "a guess, made by putting other elements into another crystal's structure, with its cell estimated from like compounds, by learned potentials and a fit to DFT's volumes"}, "values": {"refractive_index_at_long_wavelengths": 1.78, "electronic_permittivity": 3.17, "refractive_index_at_589_nm": 1.81, "abbe_number": 34, "onset_of_direct_absorption_at_1_per_μm_eV": 5.72, "onset_above_band_gap_eV": 0.16, "onset_of_direct_absorption_at_10_per_μm_eV": 5.87, "direct_absorption_at_589_nm_per_μm": 0, "efficiency_of_an_ideal_solar_cell_0.5_μm_thick_by_direct_absorption_percent": 0.0}, "ground_state": {"method": "r²SCAN+rVV10", "program": "our DFT code", "energy_above_hull_meV_per_atom": 0, "magnetic_order_without_4f_moments": "none"}, "notes_on_the_results": {"notes": ["Every transition is moved up by 0.74 eV, which makes the least direct gap 5.56 eV, as in HSE06. That is also its band gap.", "The transition across r²SCAN+rVV10's least direct gap, at Γ, is forbidden or nearly so: its Kane energy 2|p|²/m is under 0.01 eV. The first transition at that point whose mean Kane energy is 1 eV or more lies 0.20 eV higher.", "Up to 13 eV, the mean ε₂, smoothed by 0.1 eV, has peaks of 4.5 at 6.3 eV, 5.1 at 8.7 eV and 5.0 at 9.3 eV.", "Spin–orbit coupling, which is left out, narrows the least direct gap by an estimated 0.16 eV, and may move the onsets by as much.", "The remaining notes are on the crystal's structure and ground state.", "The ground state's band edges weren't searched for again with spin–orbit coupling, so its gap with that may be too wide."]}, "run_times": {"this_property": ["Our DFT code, HSE06 single point with band energies (10 atoms, 16 k-points, bands at 2 k-points): 84 s on 16 vCPUs (Intel Xeon).", "Our DFT code, r²SCAN+rVV10 single point with independent-particle optics, 2 runs (10 atoms, 4×4×4 k-mesh): 44 s (1 k-point for the optics, 38 empty bands) and 3.6 min (66 empty bands, k·p interpolation between the k-points) on 4 vCPUs (Intel Xeon).", "Together these used 40 vCPU-minutes."]}}